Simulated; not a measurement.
{"title": "Next cycle's ligand exchange, on α-cristobalite SiO₂(101) with 4.9 single silanols per nm²: first LaCp₃ binds at O–H and loses Cp as CpH; then H₂O replaces the grafted group's Cp with OH, releasing CpH (twice); and in this step SiH(NMe₂)₃ binds at the grafted group's O–H and loses NMe₂ as HNMe₂", "sort": "next cycle's ligand exchange", "process": "Steps of this sort occur in a precursor's half-cycle of atomic layer deposition. These molecules and this surface are one of many combinations that were calculated for comparison, and need not be a working process.", "equation": "La–O–H* + SiH(NMe₂)₃ → La–O–SiH(NMe₂)₂* + HNMe₂", "notation": "A star marks what is bound to the surface. The atoms before a grafted atom count the surface's hydrogens that its ligands have taken, and it may be bonded to more. Cp is cyclopentadienyl and NMe₂ is dimethylamido.", "surface": "α-cristobalite SiO₂(101) with 4.9 single silanols per nm², carrying the product of O–H* + LaCp₃ → O–La(C₅H₅)₂* + CpH, and then of O–La(C₅H₅)₂* + H₂O → O–La(C₅H₅)(OH)* + CpH, and then of O–La(C₅H₅)(OH)* + H₂O → O–La(OH)₂* + CpH. As first prepared, its La atom was bonded to two O and two OH of the face's own", "molecules": ["LaCp₃, tris(cyclopentadienyl)lanthanum", "H₂O, water", "SiH(NMe₂)₃, tris(dimethylamino)silane (3DMAS)", "HNMe₂, dimethylamine"], "series": [{"series": "on α-cristobalite SiO₂(101) with 4.9 single silanols per nm²: first LaCp₃ binds at O–H and loses Cp as CpH; then H₂O replaces the grafted group's Cp with OH, releasing CpH (twice); and in this step a precursor of Si binds at the grafted group's O–H and loses NMe₂ as HNMe₂", "what_changes": "the rest of the precursor", "here": "SiH(NMe₂)₃"}, {"series": "on α-cristobalite SiO₂(101) with 4.9 single silanols per nm², at a grafted M–OH: SiH(NMe₂)₃ binds at O–H and loses NMe₂ as HNMe₂", "what_changes": "the hydroxide or amide that is grafted beneath", "here": "La(OH)₂"}], "method": {"slab": "The slab was cut from the bulk crystal, with two sheets of tetrahedra. Its lowest layers are held at the bulk's places, and their cut bonds are capped with H. Its top was annealed with the learned potential PET-MAD-S 1.6, and r²SCAN+rVV10 then chose among several forms. The cell has r²SCAN+rVV10's own lattice constants. For this record DFT relaxed all but the 40 held atoms of the slab's 116 (LaSi₃₂H₁₇O₆₆), in a periodic cell of 12.86 by 12.86 Å at 99° (1.63 nm²) that is 27.5 Å high. Any DFT that went into making the slab beforehand, as for its lattice constants, was done in our DFT code, another plane-wave PAW code.", "dft": "Plane-wave PAW DFT in VASP 6.6.1, with a cutoff of 500 eV, the Γ point alone, Gaussian smearing of 0.01 eV and a dipole correction. Each gas is one molecule in a box, at the same cutoff. The PAW datasets are VASP's C_GW_new, H_GW, La_GW, N_GW_new, O_GW_new and Si, whose projectors are applied in real space on slabs. Structures were converged on r²SCAN+rVV10's own forces, to 0.03 eV/Å unless a doubt says otherwise, by our optimiser, in which a learned potential only chooses the next point. Each energy is then a single point from a fresh start, with its total moment held at a whole number. Where a closed shell on a slab had orbitals that polarise easily, or a narrow gap, a start with opposed moments was tried too, and a triplet if that won, if the gap was narrow or, in r²SCAN+rVV10, if one atom had filled and empty levels close together. A molecule with a small gap was tried at other total moments. Other methods began from r²SCAN+rVV10's moments, and on a slab kept an open shell's total. The lowest state is given, and that search can miss a lower one. The values in HSE06-D3(BJ), rev-vdW-DF2 and RPBE are such single points on r²SCAN+rVV10's structures, and not those methods' own minima or saddles. RPBE has no dispersion term, so can put a state that dispersion binds, as it does a large adsorbed molecule, far too high. Short launches in RPBE start each run, seed its spins, and print the charges of r²SCAN+rVV10's orbitals, which they then hold still. Their energies and forces, of which VASP can warn, aren't used.", "search": "Paths were searched with the potential PET-MAD (PET-MAD-S 1.6, learned from r²SCAN without spin), with D3(BJ) added. From 8 choices of reacting atoms it relaxed 317 poses with the bonds half made, tried to climb from 44 of them to saddles, and drove the bonds from 20 other starts, and found 24 paths, repeats included. The choices were of these sorts: at an OH bonded to one La, with that group's own hydrogen; at an OH bonded to one La, whose proton is passed on by an OH bonded to one La and one Si. A second learned potential made 189 further searches for saddles and relaxed 200 poses of the adsorbed gas. 5 of the lowest paths were then tried in DFT. The record gives one that runs downhill from the gas if there is one, and otherwise the lowest, preferring those without side reactions. Each saddle has a negative curvature in DFT, and was followed down on both sides. A lower path, or another reaction altogether, may exist. Any barrier between the gas and the path's start wasn't searched for in DFT.", "zero_point_terms": "They are harmonic, from the vibrations of 18 atoms at and around the reacting bonds, with all the others held. Each is for r²SCAN+rVV10's own states, and needn't suit a method whose value is between others. None is given for a value whose free molecule isn't wholly among those atoms. DFT's are from central differences of 0.03 Å, which soften the turning of an X–H, so that a free H₂'s or HF's reads up to about 200i cm⁻¹. "}, "known_errors": ["This sort of step missed our check against measurements. Against 4 measured apparent activation energies, of silanes with silica's OH and of water with Al–CH₃, with zero-point terms added, r²SCAN+rVV10 was off by 0.27 eV on average (31% of their mean size), and too low in 2. On the same structures the error was 0.26 eV (30%) in HSE06-D3(BJ), 0.28 eV (33%) in rev-vdW-DF2, 0.48 eV (56%) in RPBE. Of 5 differences over 0.3 eV between those cases, r²SCAN+rVV10 had the right sign in 3, and was off by 0.45 eV (55%) on average. One reference was measured in supercritical CO₂, and one is our slope through two measured rates. No barrier of a metal precursor, or on a nitride, was checked. As a rough test of energies, one molecule's ligand exchanges in r²SCAN+rVV10 released this share of a whole cycle's measured heat, which includes the film's condensation: 72% for Al₂O₃. These checks, and any counts of repeated searches, are from calculations in our DFT code, another code. On our DFT code's structures for 81 cases, VASP's barriers and energies differed from that code's by a mean 0.016 eV in r²SCAN+rVV10 (1.4% of their mean size), by 0.009 eV or less in HSE06-D3(BJ) and RPBE (under 1%), and by 0.031 eV in rev-vdW-DF2 (3%). In the 38 quickest of 64 cases that were repeated whole, r²SCAN+rVV10's values differed by a median 0.013 eV (1%). But three of those searches ended with another path or site, and had values up to fourfold, or 1.5 eV, apart.", "In 97 random steps of this kind, searched with one potential, a second search with twice the tries found a path more than 0.1 eV lower, or one with no barrier, in 16, where barriers averaged 0.9 eV. Three slower ones hadn't ended, and neither search can find a mechanism that wasn't among its routes.", "In our DFT code, a finer k-mesh moved barriers and reaction energies by under 0.01 eV on average (under 1%), and by 0.17 eV at most.", "Energies are electronic ones, extrapolated to no smearing, with no zero-point, thermal or entropy terms and no spin–orbit coupling. They hold for this slab and coverage, and the slab's size wasn't varied for this case."], "doubts": ["Some of these results are doubtful; see the notes after them."], "reacting_bonds": {"site_and_mechanism": "at an OH bonded to one La, with that group's own hydrogen", "bonds_to_form": ["H114–N129", "Si117–O113"], "bonds_to_break": ["O113–H114"], "bonds_free_to_break_or_stay": ["Si117–N129"]}, "outcome": "Two saddles were found on the path. The path's largest rise is from the path's end to the products apart.", "values": [{"quantity": "barrier", "definition": "The energy of saddle 1 less that of the path's start. It's the path's largest rise from a minimum to a later saddle.", "eV": {"r²SCAN+rVV10": 0.55, "HSE06-D3(BJ)": 0.59, "rev-vdW-DF2": 0.51, "RPBE": 0.48}, "agreement": "The slab's 3 methods with dispersion span 0.08 eV, or 15% of r²SCAN+rVV10's value.", "zero_point_term_to_add_eV": {"r²SCAN+rVV10": 0.0}}, {"quantity": "saddle's energy from the gas"}, {"quantity": "reverse barrier", "definition": "The energy of saddle 1 less that of the path's end. It's the largest such rise on the way back from the path's end.", "eV": {"r²SCAN+rVV10": 0.7, "HSE06-D3(BJ)": 0.69, "rev-vdW-DF2": 0.63, "RPBE": 0.56}, "agreement": "The slab's 3 methods with dispersion span 0.07 eV, or 10% of r²SCAN+rVV10's value.", "zero_point_term_to_add_eV": {"r²SCAN+rVV10": -0.08}}, {"quantity": "largest rise", "definition": "Each method's own largest rise from one state to a later one, between the reactants and the products, among the states that it calculated. In r²SCAN+rVV10 it's from the path's end to the products apart.", "eV": {"r²SCAN+rVV10": 0.67, "HSE06-D3(BJ)": 0.59, "rev-vdW-DF2": 0.59, "RPBE": 0.54}, "agreement": "The slab's 3 methods with dispersion span 0.08 eV, or 12% of r²SCAN+rVV10's value.", "zero_point_term_to_add_eV": {"r²SCAN+rVV10": -0.12}}, {"quantity": "adsorption energy"}, {"quantity": "reaction energy"}, {"quantity": "reaction energy before anything leaves"}, {"quantity": "desorption energy of what leaves", "definition": "The energy of the products apart less that of the path's end. It includes the surface's relaxation afterwards, and no barrier to it was searched for.", "eV": {"r²SCAN+rVV10": 0.67, "HSE06-D3(BJ)": 0.58, "rev-vdW-DF2": 0.59, "RPBE": -0.59}, "agreement": "The slab's 3 methods with dispersion agree on the sign, and span 0.09 eV, or 13% of r²SCAN+rVV10's value. RPBE, without dispersion, has the opposite sign to r²SCAN+rVV10.", "zero_point_term_to_add_eV": {"r²SCAN+rVV10": -0.12}}], "rate_constants": {"about": "log₁₀ of rates in s⁻¹ over one saddle at one site, by harmonic transition-state theory. Each takes its method's energies, and r²SCAN+rVV10's quantum vibrations of the atoms that the zero-point terms cover, with those under 50 cm⁻¹ raised to that. The spread is that of the methods with dispersion. It isn't the whole error, since tunnelling, other paths, anharmonic motion and the other atoms' entropy are left out. None is given where a barrier is too low for the theory, or from a molecule that the method binds by under 3kT. They haven't been checked against measurements, and aren't rates of growth or etching.", "tables": [{"of": "From the path's start over saddle 1. The molecule can desorb instead, so this doesn't rank gases by how readily they react. Another stretch of the step rises by more than this barrier, so the whole step can be slower.", "rates": [{"celsius": 100, "log10_per_second": {"r²SCAN+rVV10": 5.1, "HSE06-D3(BJ)": 4.6, "rev-vdW-DF2": 5.7, "RPBE": null}, "spread_in_decades": 1.1}, {"celsius": 200, "log10_per_second": {"r²SCAN+rVV10": 6.7, "HSE06-D3(BJ)": 6.3, "rev-vdW-DF2": 7.2, "RPBE": null}, "spread_in_decades": 0.9}, {"celsius": 300, "log10_per_second": {"r²SCAN+rVV10": 7.7, "HSE06-D3(BJ)": 7.4, "rev-vdW-DF2": 8.1, "RPBE": null}, "spread_in_decades": 0.7}, {"celsius": 400, "log10_per_second": {"r²SCAN+rVV10": 8.5, "HSE06-D3(BJ)": 8.2, "rev-vdW-DF2": 8.8, "RPBE": null}, "spread_in_decades": 0.6}]}, {"of": "Backwards from the path's end over saddle 1. The molecule can desorb instead, so this doesn't rank gases by how readily they react.", "rates": [{"celsius": 100, "log10_per_second": {"r²SCAN+rVV10": 4.2, "HSE06-D3(BJ)": 4.4, "rev-vdW-DF2": 5.1, "RPBE": null}, "spread_in_decades": 0.9}, {"celsius": 200, "log10_per_second": {"r²SCAN+rVV10": 6.0, "HSE06-D3(BJ)": 6.2, "rev-vdW-DF2": 6.8, "RPBE": null}, "spread_in_decades": 0.8}, {"celsius": 300, "log10_per_second": {"r²SCAN+rVV10": 7.3, "HSE06-D3(BJ)": 7.4, "rev-vdW-DF2": 7.9, "RPBE": null}, "spread_in_decades": 0.6}, {"celsius": 400, "log10_per_second": {"r²SCAN+rVV10": 8.1, "HSE06-D3(BJ)": 8.2, "rev-vdW-DF2": 8.7, "RPBE": null}, "spread_in_decades": 0.6}]}]}, "notes": ["A separate search over sites and conformers found no product of this equation alone that lies more than 0.05 eV below this path's.", "HSE06-D3(BJ)'s exact exchange is on VASP's coarser grid (PRECFOCK = Fast). "], "states": {"about": "All of these are r²SCAN+rVV10's, unless a key names another method. An atom's number is its place in the cell, and a bonded neighbour is any atom within about 1.3 times the sum of the covalent radii, which at a saddle can be a mere contact. Energies count from the surface before the step, with any arriving gas far away. An imaginary wavenumber is from DFT's curvature along a direction that the optimiser's model gave, so its size is roughly a lower limit. Stiff vibrations are the harmonic ones above 1300 cm⁻¹, of the atoms around the reacting bonds alone. A slab's gap and edges are those of the whole thin slab at its k-points, surface states and underside included, so they aren't the material's own. Where a molecule has no bound empty level, its LUMO is a state of its box. The dipole is the whole cell's, and is positive where its positive end is on top. Bader's charges are from VASP's smooth valence density, in basins that critic2 found, and in tests lay up to 0.23 e from those of our DFT code (about 6% of Si's, and 10% of H's). ", "in_order": [{"state": "the surface before the step", "is": "a minimum", "lengths_Å": {"O113–H114": 0.96}, "stiff_vibrations_per_cm": [1589, 3327, 3619, 3861], "bonded_neighbours_Å": {"O113": "H114 0.96, H102 0.99, La112 2.61", "H114": "O113 0.96"}, "bader_charges_e": {"O113": -1.41, "H114": 0.67}, "gap_eV": {"r²SCAN+rVV10": 5.79, "HSE06-D3(BJ)": 6.65}, "band_edges_from_the_vacuum_eV": {"r²SCAN+rVV10": {"highest_filled": -6.91, "lowest_empty": -1.11}, "HSE06-D3(BJ)": {"highest_filled": -7.89, "lowest_empty": -1.24}}, "dipole_e_Å": 0.74}, {"state": "the arriving gas", "is": "a molecule of SiC₆H₁₉N₃", "lengths_Å": {"Si117–N129": 1.72}, "bonded_neighbours_Å": {"Si117": "H118 1.49, N120 1.71, N138 1.72, N129 1.72", "N129": "C130 1.45, C128 1.45, Si117 1.72"}, "bader_charges_e": {"Si117": 2.98, "N129": -1.56}, "homo_lumo_gap_eV": {"r²SCAN+rVV10": 4.68, "HSE06-D3(BJ)": 5.06}}, {"state": "the path's start", "is": "a minimum", "energy_eV": -1.46, "lengths_Å": {"H114–N129": 1.81, "Si117–O113": 3.66, "O113–H114": 1.0, "Si117–N129": 1.75}, "bonded_neighbours_Å": {"O113": "H102 0.98, H114 1.00, La112 2.62", "H114": "O113 1.00", "Si117": "H118 1.48, N120 1.69, N129 1.75, N138 1.78", "N129": "C128 1.47, C130 1.47, Si117 1.75"}, "bader_charges_e": {"O113": -1.35, "H114": 0.66, "Si117": 2.96, "N129": -1.52, "sum over the atoms from the gas": 0.15}, "gap_eV": {"r²SCAN+rVV10": 4.41, "HSE06-D3(BJ)": 5.16}, "dipole_e_Å": 0.78, "other_bonds_since_the_reactants": "La112–N138 and La112–C139 formed"}, {"state": "saddle 1", "is": "a saddle", "energy_eV": -0.9, "lengths_Å": {"H114–N129": 1.05, "Si117–O113": 2.91, "O113–H114": 1.77, "Si117–N129": 1.85}, "angles_deg": {"O113–H114–N129": 137, "Si117–N129–H114": 101, "H114–O113–Si117": 52, "N129–Si117–O113": 63}, "bonded_neighbours_Å": {"O113": "H102 0.96, La112 2.35", "H114": "N129 1.05", "Si117": "H118 1.47, N120 1.70, N138 1.73, N129 1.85", "N129": "H114 1.05, C128 1.49, C130 1.49, Si117 1.85"}, "bader_charges_e": {"O113": -1.35, "H114": 0.56, "Si117": 2.94, "N129": -1.46}, "gap_eV": {"r²SCAN+rVV10": 4.89, "HSE06-D3(BJ)": 5.48}, "dipole_e_Å": 1.1, "other_bonds_since_the_reactants": "La112–N138 formed"}, {"state": "intermediate 1", "is": "a minimum", "energy_eV": -1.12, "lengths_Å": {"H114–N129": 1.07, "Si117–O113": 3.21, "O113–H114": 3.42, "Si117–N129": 1.86}}, {"state": "saddle 2", "is": "a saddle", "energy_eV": -1.04, "lengths_Å": {"H114–N129": 1.06, "Si117–O113": 2.48, "O113–H114": 2.69, "Si117–N129": 1.87}, "angles_deg": {"O113–H114–N129": 89, "Si117–N129–H114": 107, "H114–O113–Si117": 55, "N129–Si117–O113": 81}, "bonded_neighbours_Å": {"O113": "H102 0.96, La112 2.30", "H114": "N129 1.06", "Si117": "H118 1.46, N120 1.73, N138 1.74, N129 1.87", "N129": "H114 1.06, C128 1.49, C130 1.49, Si117 1.87"}, "bader_charges_e": {"O113": -1.32, "H114": 0.55, "Si117": 2.93, "N129": -1.42}, "gap_eV": {"r²SCAN+rVV10": 4.52, "HSE06-D3(BJ)": 5.21}, "dipole_e_Å": 0.8, "other_bonds_since_the_reactants": "La112–N138 formed"}, {"state": "the path's end", "is": "a minimum", "energy_eV": -1.6, "lengths_Å": {"H114–N129": 1.04, "Si117–O113": 1.75, "O113–H114": 3.2, "Si117–N129": 1.95}, "bonded_neighbours_Å": {"O113": "H102 0.96, Si117 1.75, La112 2.57", "H114": "N129 1.04", "Si117": "H118 1.52, N120 1.73, N138 1.85, N129 1.95, O113 1.75", "N129": "H114 1.04, C130 1.48, C128 1.48, Si117 1.95"}, "bader_charges_e": {"O113": -1.42, "H114": 0.51, "Si117": 3.01, "N129": -1.37}, "gap_eV": {"r²SCAN+rVV10": 4.51, "HSE06-D3(BJ)": 5.23}, "dipole_e_Å": 0.69, "other_bonds_since_the_reactants": "La112–N138 and La112–C139 formed"}, {"state": "the surface after the step", "is": "a minimum", "lengths_Å": {"Si117–O113": 1.68}, "stiff_vibrations_per_cm": [2291, 3616, 3819], "bonded_neighbours_Å": {"O113": "H102 0.96, Si117 1.68, La112 2.70", "Si117": "H118 1.47, O113 1.68, N120 1.70, N138 1.73"}, "bader_charges_e": {"O113": -1.47, "Si117": 2.98}, "gap_eV": {"r²SCAN+rVV10": 4.87, "HSE06-D3(BJ)": 5.38}, "band_edges_from_the_vacuum_eV": {"r²SCAN+rVV10": {"highest_filled": -5.33, "lowest_empty": -0.46}, "HSE06-D3(BJ)": {"highest_filled": -6.02, "lowest_empty": -0.64}}, "dipole_e_Å": 1.3, "other_bonds_since_the_reactants": "La112–N138 formed"}, {"state": "the leaving gas", "is": "a molecule of C₂H₇N", "lengths_Å": {"H114–N129": 1.01}, "bonded_neighbours_Å": {"H114": "N129 1.01", "N129": "H114 1.01, C130 1.45, C128 1.45"}, "bader_charges_e": {"H114": 0.39, "N129": -1.14}, "homo_lumo_gap_eV": {"r²SCAN+rVV10": 5.13, "HSE06-D3(BJ)": 5.61}}]}, "structures": {"about": "Positions in Å of the reacting groups and the atoms that hold them, with the vacuum along +z. The slab is periodic in its plane, so two bonded atoms may be printed a cell apart. The minima and saddles are r²SCAN+rVV10's.", "the path's start": "H102 6.68 -1.18 16.29; La112 4.63 0.07 14.94; O113 6.02 -0.89 16.94; H114 5.50 -1.70 17.21; Si117 2.74 -2.46 17.38; H118 2.43 -2.36 18.82; C119 0.18 -3.40 17.19; N120 1.53 -3.40 16.65; C121 1.57 -3.96 15.31; H122 -0.51 -2.81 16.57; H123 0.17 -2.98 18.20; H124 -0.21 -4.42 17.24; H125 2.56 -3.88 14.87; H126 0.87 -3.45 14.64; H127 1.30 -5.03 15.34; C128 4.76 -3.98 18.39; N129 4.36 -3.10 17.29; C130 4.88 -3.64 16.02; H131 4.41 -3.58 19.35; H132 5.85 -4.06 18.43; H133 4.35 -4.99 18.28; H134 5.97 -3.69 16.06; H135 4.59 -3.01 15.17; H136 4.51 -4.66 15.83; C137 1.57 -0.36 16.06; N138 2.80 -0.79 16.76; C139 3.17 0.19 17.79; H140 1.31 -1.07 15.29; H141 1.74 0.61 15.58; H142 0.73 -0.24 16.76; H143 2.35 0.38 18.50; H144 4.05 -0.14 18.35; H145 3.41 1.16 17.33", "saddle 1": "H102 5.61 -2.13 16.85; La112 4.71 -0.07 15.02; O113 4.76 -1.69 16.72; H114 3.52 -2.72 15.99; Si117 1.95 -1.87 17.42; H118 2.71 -1.99 18.67; C119 -0.04 -2.77 19.10; N120 0.34 -2.29 17.79; C121 -0.80 -2.27 16.88; H122 -0.81 -2.14 19.55; H123 0.82 -2.78 19.78; H124 -0.44 -3.80 19.05; H125 -0.52 -1.93 15.88; H126 -1.59 -1.59 17.25; H127 -1.24 -3.27 16.77; C128 3.01 -4.39 17.05; N129 2.62 -3.17 16.29; C130 1.73 -3.53 15.15; H131 3.78 -4.12 17.77; H132 3.38 -5.14 16.35; H133 2.13 -4.79 17.56; H134 2.27 -4.19 14.47; H135 1.44 -2.64 14.62; H136 0.85 -4.06 15.54; C137 1.17 0.19 15.75; N138 2.22 -0.35 16.64; C139 2.72 0.70 17.54; H140 0.93 -0.53 14.96; H141 1.58 1.07 15.25; H142 0.26 0.46 16.29; H143 1.94 1.07 18.23; H144 3.56 0.32 18.13; H145 3.04 1.56 16.94", "saddle 2": "H102 5.42 -1.87 17.34; La112 4.74 0.00 15.05; O113 4.73 -1.42 16.86; H114 3.05 -2.51 15.06; Si117 2.36 -1.99 17.30; H118 3.21 -2.36 18.43; C119 0.78 -3.42 19.05; N120 0.83 -2.47 17.95; C121 -0.51 -2.24 17.42; H122 0.09 -3.07 19.83; H123 1.77 -3.55 19.50; H124 0.42 -4.41 18.72; H125 -0.50 -1.58 16.56; H126 -1.15 -1.79 18.18; H127 -0.98 -3.19 17.11; C128 3.62 -4.21 16.10; N129 2.64 -3.12 15.83; C130 1.39 -3.70 15.27; H131 4.58 -3.76 16.35; H132 3.71 -4.83 15.21; H133 3.26 -4.82 16.93; H134 1.64 -4.22 14.34; H135 0.67 -2.92 15.05; H136 0.96 -4.41 15.99; C137 1.22 0.03 15.72; N138 2.30 -0.39 16.62; C139 2.62 0.68 17.57; H140 0.96 -0.76 15.02; H141 1.58 0.88 15.13; H142 0.32 0.35 16.26; H143 1.77 0.93 18.22; H144 3.47 0.40 18.19; H145 2.88 1.60 17.01", "the path's end": "H102 5.71 -1.60 17.58; La112 4.68 0.08 14.98; O113 4.95 -1.14 17.22; H114 2.97 -2.59 15.17; Si117 3.47 -2.02 17.53; H118 4.31 -3.16 18.10; C119 2.72 -2.95 20.06; N120 2.43 -2.10 18.92; C121 1.16 -1.42 19.14; H122 2.77 -2.35 20.98; H123 3.66 -3.47 19.93; H124 1.93 -3.70 20.21; H125 0.85 -0.86 18.26; H126 1.22 -0.73 19.99; H127 0.37 -2.15 19.36; C128 4.36 -3.96 15.65; N129 3.15 -3.18 16.00; C130 2.01 -4.10 16.25; H131 5.17 -3.27 15.39; H132 4.14 -4.60 14.79; H133 4.66 -4.57 16.50; H134 1.86 -4.75 15.39; H135 1.11 -3.52 16.44; H136 2.24 -4.70 17.13; C137 1.44 -0.65 15.85; N138 2.66 -0.61 16.65; C139 2.74 0.69 17.33; H140 1.29 -1.61 15.36; H141 1.48 0.10 15.05; H142 0.54 -0.43 16.44; H143 1.84 0.92 17.91; H144 3.59 0.72 18.01; H145 2.84 1.51 16.60"}, "notes_on_the_results": {"doubts": ["The search met a form of the surface 0.63 eV below the one that it began from, and energies count from the lower. A state that doesn't share that form may be too high by about as much.", "At the path's end what is to leave is still bonded to an overfull atom (Si117–N129). No sound way on from there was found, so a higher saddle may follow."]}, "run_times": ["search for the lowest product with the learned potential PET-MAD and D3(BJ), 4 runs (127 to 145 atoms): 445 to 1,277 s each on 16 vCPUs (AMD EPYC).", "first guesses at the step's saddles with the learned potential PET-MAD and D3(BJ), 4 runs (127 to 145 atoms): 566 to 858 s each on 16 vCPUs (AMD EPYC).", "relaxations with a learned potential, and not DFT, 5 runs (116 to 145 atoms): 30 to 58 s each on one shared H100.", "checks of the proposed structures with the learned potential PET-MAD and D3(BJ), 5 runs (127 to 145 atoms): 70 to 565 s each on 8 vCPUs (AMD EPYC, Intel Xeon).", "r²SCAN+rVV10 relaxation in VASP, with the learned potential PET-MAD choosing the steps (112 atoms): 765 s on 16 vCPUs (AMD EPYC).", "r²SCAN+rVV10 single point in VASP, after a rough start in RPBE, 30 runs (112 to 145 atoms): 249 to 861 s each on 32 vCPUs (AMD EPYC, Intel Xeon).", "r²SCAN+rVV10 relaxation of a molecule in VASP, with the learned potential PET-MAD choosing the steps, 5 runs (3 to 31 atoms): 92 to 3,383 s each on 8 vCPUs (AMD EPYC, Intel Xeon).", "r²SCAN+rVV10 single point of a molecule in VASP, after a rough start in RPBE, 5 runs (3 to 31 atoms): 86 to 717 s each on 8 vCPUs (AMD EPYC, Intel Xeon).", "r²SCAN+rVV10 relaxation in VASP, with the learned potential PET-MAD choosing the steps, 24 runs (116 to 145 atoms): 411 to 2,611 s each on 32 vCPUs (AMD EPYC, Intel Xeon).", "search for the step's paths with the learned potential PET-MAD and D3(BJ) (145 atoms): 11,021 s on 16 vCPUs (Intel Xeon).", "searches for saddles and their ends with a learned potential, and not DFT, 3 runs (145 atoms): 21 to 742 s each on one shared H100.", "turning groups about their bonds, with no energies: 4 s on 4 vCPUs (AMD EPYC).", "r²SCAN+rVV10 search for saddles and their ends in VASP, with the learned potential PET-MAD choosing the steps, 2 runs (145 atoms): 13,514 to 14,619 s each on 32 vCPUs (AMD EPYC, Intel Xeon).", "rev-vdW-DF2 single point of a molecule in VASP, after a rough start in RPBE, 2 runs (10 to 29 atoms): 49 to 4,608 s each on 8 vCPUs (AMD EPYC).", "RPBE single point of a molecule in VASP, after a rough start in RPBE, 2 runs (10 to 29 atoms): 40 to 1,524 s each on 8 vCPUs (AMD EPYC).", "HSE06-D3(BJ) single point of a molecule in VASP, after a rough start in RPBE, 2 runs (10 to 29 atoms): 54 to 166 s each on 8 vCPUs (Intel Xeon).", "rev-vdW-DF2 single point in VASP, after a rough start in RPBE, 6 runs (116 to 145 atoms): 296 to 624 s each on 16 vCPUs (AMD EPYC).", "RPBE single point in VASP, after a rough start in RPBE, 6 runs (116 to 145 atoms): 244 to 521 s each on 16 vCPUs (AMD EPYC, Intel Xeon).", "HSE06-D3(BJ) single point in VASP, after a rough start in RPBE, 6 runs (116 to 145 atoms): 755 to 1,347 s each on 32 vCPUs (AMD EPYC, Intel Xeon).", "r²SCAN+rVV10 force constants by finite differences in VASP, 6 runs (116 to 145 atoms): 3,327 to 11,922 s each on 32 vCPUs (AMD EPYC, Intel Xeon).", "r²SCAN+rVV10 force constants by finite differences in VASP, 2 runs (10 to 29 atoms): 2,364 to 5,513 s each on 8 vCPUs (AMD EPYC)."]}